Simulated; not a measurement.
{"material": "amorphous Al₀.₉Hf₀.₁O₁.₅₅ on monolayer WS₂", "family": "amorphous insulators on monolayer channels", "design": {"channel": "WS2", "host": "Al", "guest": "Hf", "share": 0.1, "nitrogen": 0}, "what": "one periodic stack of amorphous Al₀.₉Hf₀.₁O₁.₅₅ and monolayer WS₂, with two interfaces", "formula": "Al46Hf5W12H8O83S24", "method": "A stack is periodic, with one perfect trigonal prismatic sheet of 12 formula units between the two faces of a film of the insulator. The film was melted and quenched alone by the learned potential PET-MAD, with every mass set to 25 u, and four hydrogens on each face, which extra anions balance (two H₂O in an oxide). Restraints kept it within 21 Å, the anions apart, and each hydrogen on an anion near its face. That potential, with D3's dispersion, laid the sheet on the film and set the stack's height. Then r²SCAN+rVV10 relaxed its atoms for up to about eight steps at Γ, and r²SCAN at one other k-point lined up the sheet and the film's middle by the potentials at their atoms. The insulator's edges are medians over 6 cells of the glass alone, which PET-MAD quenched and r²SCAN relaxed. They are from PBE0 with 1/ε∞ of exact exchange, in one snapshot of PET-MAD's zero-point and 300 K vibrations. The sheet is cut from the 2H crystal, as r²SCAN+rVV10 relaxes that. Its edges are the free sheet's in HSE06, each moved as spin–orbit coupling moves r²SCAN's. The code is our DFT code, but for the crystal, the spin–orbit shifts and the glass's ε∞, which are VASP's.", "check_against_measurements": {"summary": "This method failed its check, against 20 barriers for holes by photoemission on MoS₂ and WS₂ of one or more layers. A change of insulator was 1.31 eV off (root mean square), where 0.5 was allowed and predicting no change gives 1.28. The values were 1.0 eV off, and the worst, one each of TiO₂ and ZnO, 2.5 eV. Three changes of channel on silica were 0.95 eV off, against 0.57. Six conduction edges by internal photoemission were from 0.4 eV too low to 1.4 eV too high. These figures are from before hydrogen was tethered to the anions in the melt. The channel's gap, which the barrier for electrons subtracts, is unchecked, as are the density, the permittivity and the bonds.", "properties": {}}, "caveats": ["The barriers rest on the dipoles of the film's faces, which the potential and the assumed amount of hydrogen set, and the standard errors leave that out. The potential feels no long-range field, and nothing keeps a film unpolarised. So a stack's barriers are for the film's middle, between faces whose own can differ by 2 eV. An insulator that is grown on a sheet may meet it quite differently, and its screening of the sheet's gap isn't included.", "A stack has a gap if r²SCAN gives it over 0.3 eV at its one k-point. The others are averaged in, and the mean is unsound if they are the majority.", "By our own rule, a cell is partly crystallised if its cations' strongest Bragg peak is over half a perfect crystal's. Glassy ones have 0.15 to 0.4 of it, and some lie between.", "The hybrid's gaps of these glasses can miss those of real films by about 2 eV either way. Silica's is 9.9 eV against a measured 8.9 (Afanas'ev and Stesmans, 2000).", "The quick quench leaves defects in some films, such as molecules of water, or silicon with under four anions."], "against_photoemission": "This very pair wasn't compared. In the check's Al₂O₃ on monolayer WS₂, the barrier for holes is 0.32 eV above one group's measured value. This design may miss by another amount.", "this_stack": {"electron_barrier_ev": 1.832, "hole_barrier_ev": 3.184, "r2scan_gap_at_one_k_point_ev": 2.43}, "mean_of_all_stacks": {"electron_barrier_ev": 1.813, "hole_barrier_ev": 3.204, "percent_with_a_gap": 100.0}, "partly_crystallised": false, "strongest_bragg_peak_of_the_cations": 0.2, "closest_pair_across_without_hydrogen": {"atoms": "S–O", "angstrom": 2.96}, "hydrogens_on_no_anion": 0, "oxygens_with_two_or_more_hydrogens": 1, "quench_ps": 14.7, "structure_from_learned_potential": {"lattice_angstrom": [[10.97, 0.0, 0.0], [-5.485, 9.5, 0.0], [0.0, 0.0, 22.852]], "sites_fractional": [["W", 0.1498, 0.6342, 0.0606], ["S", 0.8167, 0.301, 0.9928], ["S", 0.8166, 0.3023, 0.1299], ["W", 0.3171, 0.9681, 0.0611], ["S", 0.9832, 0.6352, 0.9925], ["S", 0.9838, 0.6348, 0.1287], ["W", 0.1503, 0.1361, 0.0613], ["S", 0.8163, 0.8017, 0.9932], ["S", 0.8178, 0.8022, 0.1297], ["W", 0.3157, 0.4669, 0.0616], ["S", 0.9824, 0.134, 0.9934], ["S", 0.9838, 0.1353, 0.1303], ["W", 0.4831, 0.8014, 0.0618], ["S", 0.1499, 0.467, 0.9926], ["S", 0.15, 0.469, 0.1296], ["W", 0.4829, 0.3009, 0.0608], ["S", 0.1504, 0.9688, 0.9929], ["S", 0.1513, 0.9705, 0.1289], ["W", 0.6506, 0.6346, 0.062], ["S", 0.3164, 0.3012, 0.9925], ["S", 0.3174, 0.3022, 0.1294], ["W", 0.8162, 0.9686, 0.0619], ["S", 0.4831, 0.6329, 0.9951], ["S", 0.4831, 0.6348, 0.1302], ["W", 0.6499, 0.1348, 0.0615], ["S", 0.3176, 0.8014, 0.9926], ["S", 0.3148, 0.8001, 0.1294], ["W", 0.8169, 0.468, 0.0608], ["S", 0.4834, 0.1343, 0.9924], ["S", 0.4829, 0.1352, 0.1294], ["W", 0.9838, 0.8017, 0.0611], ["S", 0.6503, 0.4689, 0.9928], ["S", 0.6492, 0.4665, 0.1291], ["W", 0.9832, 0.3012, 0.0616], ["S", 0.65, 0.9681, 0.9936], ["S", 0.649, 0.9679, 0.13], ["O", 0.4931, 0.89, 0.7815], ["O", 0.0982, 0.8221, 0.2445], ["Al", 0.9783, 0.0555, 0.8008], ["Al", 0.3879, 0.9553, 0.7611], ["O", 0.4144, 0.9466, 0.6766], ["O", 0.5315, 0.7571, 0.6391], ["O", 0.818, 0.1634, 0.4074], ["O", 0.0284, 0.9491, 0.5468], ["O", 0.3252, 0.9964, 0.5581], ["Al", 0.0, 0.2392, 0.4253], ["O", 0.2164, 0.4455, 0.8189], ["O", 0.563, 0.6445, 0.5297], ["O", 0.2982, 0.1858, 0.2519], ["Hf", 0.6009, 0.808, 0.8064], ["Al", 0.9808, 0.4167, 0.3267], ["O", 0.7788, 0.9954, 0.7932], ["O", 0.7815, 0.8326, 0.4625], ["Al", 0.4585, 0.983, 0.5166], ["O", 0.703, 0.1707, 0.7102], ["O", 0.0542, 0.7279, 0.5659], ["O", 0.5849, 0.6212, 0.3778], ["O", 0.1955, 0.8386, 0.7622], ["O", 0.7782, 0.4368, 0.6041], ["O", 0.8675, 0.9686, 0.3518], ["O", 0.497, 0.2055, 0.6363], ["Al", 0.4584, 0.8553, 0.4094], ["O", 0.9405, 0.6942, 0.6786], ["O", 0.0699, 0.5223, 0.2668], ["O", 0.3214, 0.8916, 0.4552], ["Al", 0.0499, 0.1142, 0.6702], ["O", 0.4528, 0.8452, 0.5598], ["Al", 0.3963, 0.3018, 0.3063], ["Al", 0.5924, 0.2373, 0.7057], ["O", 0.402, 0.202, 0.3667], ["O", 0.0263, 0.8573, 0.4282], ["O", 0.9443, 0.9334, 0.6595], ["O", 0.7599, 0.9443, 0.562], ["Hf", 0.2063, 0.7193, 0.2825], ["Hf", 0.9793, 0.5218, 0.5465], ["O", 0.4103, 0.9424, 0.355], ["O", 0.1626, 0.0769, 0.7953], ["Al", 0.9358, 0.0461, 0.5479], ["O", 0.6701, 0.4226, 0.715], ["Al", 0.5103, 0.0181, 0.2882], ["O", 0.6303, 0.6955, 0.2627], ["Al", 0.3131, 0.1979, 0.7557], ["Al", 0.3188, 0.0205, 0.3921], ["Al", 0.863, 0.718, 0.8337], ["O", 0.1327, 0.4828, 0.5071], ["O", 0.3296, 0.3869, 0.3507], ["O", 0.9963, 0.2019, 0.5012], ["Al", 0.4035, 0.8091, 0.6355], ["O", 0.8266, 0.368, 0.4956], ["Al", 0.5611, 0.793, 0.2883], ["O", 0.0225, 0.4901, 0.8644], ["Al", 0.7683, 0.0655, 0.336], ["Al", 0.8801, 0.8046, 0.7119], ["Al", 0.031, 0.9883, 0.3775], ["Al", 0.7536, 0.5553, 0.6527], ["O", 0.2851, 0.3772, 0.5716], ["O", 0.5607, 0.3804, 0.5299], ["O", 0.0434, 0.4259, 0.6085], ["Al", 0.159, 0.9198, 0.824], ["Al", 0.6377, 0.4744, 0.7894], ["O", 0.3744, 0.4089, 0.4588], ["Al", 0.5449, 0.6342, 0.6807], ["Al", 0.3325, 0.4774, 0.7662], ["O", 0.6759, 0.6466, 0.8253], ["O", 0.1268, 0.6756, 0.3639], ["O", 0.3395, 0.9869, 0.8423], ["Al", 0.4479, 0.4575, 0.5313], ["Al", 0.6168, 0.2886, 0.5796], ["O", 0.7845, 0.5872, 0.4663], ["O", 0.1627, 0.9068, 0.6526], ["Hf", 0.1516, 0.8875, 0.5005], ["Al", 0.2276, 0.007, 0.2627], ["O", 0.5875, 0.4124, 0.3068], ["Al", 0.0486, 0.338, 0.8429], ["O", 0.6087, 0.1565, 0.5334], ["O", 0.3517, 0.6569, 0.4187], ["O", 0.0098, 0.1702, 0.8585], ["O", 0.9136, 0.2337, 0.3019], ["O", 0.5438, 0.7865, 0.8872], ["Al", 0.1052, 0.337, 0.5558], ["O", 0.241, 0.194, 0.6809], ["Al", 0.4098, 0.5322, 0.3987], ["O", 0.8089, 0.6198, 0.2436], ["Al", 0.1331, 0.5064, 0.6735], ["Hf", 0.9419, 0.6549, 0.3981], ["O", 0.1042, 0.167, 0.4009], ["Al", 0.9473, 0.4878, 0.7917], ["O", 0.4208, 0.38, 0.7677], ["Al", 0.2925, 0.2461, 0.4158], ["O", 0.0521, 0.5544, 0.7284], ["O", 0.6432, 0.1782, 0.3134], ["Al", 0.1644, 0.5752, 0.4359], ["O", 0.6452, 0.9747, 0.2711], ["O", 0.7113, 0.6736, 0.6997], ["Al", 0.6722, 0.6003, 0.3102], ["Al", 0.7321, 0.8036, 0.3902], ["O", 0.8414, 0.5618, 0.8018], ["O", 0.5759, 0.9872, 0.4593], ["Al", 0.7028, 0.1747, 0.4623], ["O", 0.3545, 0.9567, 0.2489], ["Al", 0.7496, 0.7031, 0.5133], ["O", 0.5016, 0.4822, 0.6396], ["O", 0.0612, 0.6462, 0.4681], ["O", 0.3816, 0.719, 0.2827], ["O", 0.8285, 0.715, 0.3509], ["O", 0.07, 0.413, 0.3936], ["Al", 0.3226, 0.3629, 0.6461], ["Al", 0.6586, 0.3216, 0.3486], ["Al", 0.5933, 0.8072, 0.5645], ["O", 0.8028, 0.6926, 0.5867], ["O", 0.1698, 0.9799, 0.3387], ["O", 0.9823, 0.1509, 0.7322], ["Al", 0.3385, 0.0304, 0.6342], ["O", 0.2482, 0.4428, 0.6924], ["O", 0.9033, 0.3098, 0.7942], ["O", 0.0235, 0.8067, 0.8697], ["O", 0.0336, 0.1793, 0.6038], ["Al", 0.8195, 0.1525, 0.753], ["Al", 0.1245, 0.7462, 0.6956], ["O", 0.4295, 0.1345, 0.745], ["O", 0.2627, 0.0875, 0.4543], ["O", 0.9182, 0.865, 0.7825], ["O", 0.4745, 0.6429, 0.7488], ["Al", 0.9905, 0.8262, 0.6089], ["O", 0.5875, 0.3305, 0.8367], ["O", 0.6298, 0.2753, 0.4239], ["O", 0.23, 0.6859, 0.6535], ["O", 0.8462, 0.4551, 0.3525], ["Al", 0.69, 0.4072, 0.4764], ["O", 0.6066, 0.8624, 0.3668], ["H", 0.7944, 0.5383, 0.2215], ["H", 0.9338, 0.2295, 0.2611], ["H", 0.7726, 0.6675, 0.2187], ["H", 0.9963, 0.7717, 0.246], ["H", 0.6575, 0.3372, 0.8637], ["H", 0.0965, 0.5735, 0.8826], ["H", 0.5574, 0.72, 0.9096], ["H", 0.4016, 0.0774, 0.8597]]}, "structure_after_r2scan": {"lattice_angstrom": [[10.97, 0.0, 0.0], [-5.485, 9.5, 0.0], [0.0, 0.0, 22.852]], "sites_fractional": [["W", 0.1798, 0.6199, 0.0597], ["S", 0.8468, 0.2861, 0.9908], ["S", 0.8471, 0.2865, 0.1286], ["W", 0.3471, 0.9535, 0.0597], ["S", 0.0138, 0.6212, 0.9911], ["S", 0.0136, 0.6207, 0.1282], ["W", 0.1807, 0.1213, 0.0592], ["S", 0.8462, 0.787, 0.9911], ["S", 0.8479, 0.7886, 0.1278], ["W", 0.346, 0.4521, 0.0593], ["S", 0.013, 0.1195, 0.9911], ["S", 0.0141, 0.1206, 0.1287], ["W", 0.5133, 0.7866, 0.0602], ["S", 0.1794, 0.453, 0.9907], ["S", 0.1802, 0.4529, 0.1283], ["W", 0.5127, 0.2859, 0.0589], ["S", 0.181, 0.9542, 0.9907], ["S", 0.1815, 0.956, 0.1275], ["W", 0.6807, 0.6197, 0.0601], ["S", 0.3465, 0.2865, 0.9898], ["S", 0.3475, 0.2874, 0.1277], ["W", 0.8465, 0.9543, 0.0599], ["S", 0.5141, 0.6188, 0.9927], ["S", 0.5124, 0.6184, 0.1285], ["W", 0.6802, 0.1199, 0.0598], ["S", 0.3469, 0.7865, 0.9912], ["S", 0.3458, 0.7862, 0.1288], ["W", 0.8476, 0.4532, 0.0595], ["S", 0.5135, 0.1192, 0.9906], ["S", 0.5134, 0.1203, 0.1282], ["W", 0.0142, 0.7878, 0.0594], ["S", 0.681, 0.4537, 0.9907], ["S", 0.6791, 0.4506, 0.1275], ["W", 0.0133, 0.2863, 0.0597], ["S", 0.6799, 0.9533, 0.9913], ["S", 0.68, 0.9536, 0.1288], ["O", 0.4867, 0.8934, 0.7815], ["O", 0.0853, 0.8244, 0.2477], ["Al", 0.9716, 0.0576, 0.802], ["Al", 0.381, 0.9584, 0.7617], ["O", 0.4059, 0.9489, 0.6772], ["O", 0.5244, 0.7597, 0.6392], ["O", 0.8111, 0.1638, 0.4081], ["O", 0.0217, 0.9535, 0.5477], ["O", 0.3181, 0.0008, 0.5587], ["Al", 0.9932, 0.2463, 0.4274], ["O", 0.2069, 0.4439, 0.8178], ["O", 0.5575, 0.6497, 0.5307], ["O", 0.2867, 0.1844, 0.2545], ["Hf", 0.5911, 0.8084, 0.8068], ["Al", 0.9694, 0.4153, 0.3259], ["O", 0.7709, 0.9959, 0.7947], ["O", 0.7761, 0.8346, 0.4654], ["Al", 0.4519, 0.988, 0.5175], ["O", 0.6958, 0.1712, 0.7099], ["O", 0.0462, 0.7301, 0.5654], ["O", 0.577, 0.6305, 0.3779], ["O", 0.1887, 0.8417, 0.7624], ["O", 0.7688, 0.4394, 0.6035], ["O", 0.8681, 0.9689, 0.3544], ["O", 0.4891, 0.2083, 0.6366], ["Al", 0.4568, 0.8661, 0.41], ["O", 0.9332, 0.6966, 0.679], ["O", 0.0617, 0.5205, 0.2665], ["O", 0.3183, 0.9023, 0.4548], ["Al", 0.043, 0.1168, 0.6713], ["O", 0.4454, 0.8498, 0.5608], ["Al", 0.3854, 0.309, 0.3068], ["Al", 0.5864, 0.2396, 0.7056], ["O", 0.3942, 0.2159, 0.3693], ["O", 0.0187, 0.8591, 0.4295], ["O", 0.9378, 0.9362, 0.6601], ["O", 0.7534, 0.9531, 0.5653], ["Hf", 0.1971, 0.7182, 0.2812], ["Hf", 0.9707, 0.5242, 0.5452], ["O", 0.431, 0.9765, 0.3589], ["O", 0.1569, 0.0804, 0.7963], ["Al", 0.9285, 0.0504, 0.5497], ["O", 0.6639, 0.4249, 0.7154], ["Al", 0.5074, 0.0367, 0.2869], ["O", 0.6311, 0.7157, 0.2636], ["Al", 0.3072, 0.2011, 0.7564], ["Al", 0.3214, 0.0354, 0.3945], ["Al", 0.8563, 0.7205, 0.834], ["O", 0.1251, 0.485, 0.5063], ["O", 0.3175, 0.3954, 0.3503], ["O", 0.9882, 0.2055, 0.5027], ["Al", 0.3964, 0.8115, 0.6364], ["O", 0.8193, 0.369, 0.494], ["Al", 0.5553, 0.8044, 0.292], ["O", 0.017, 0.4921, 0.8642], ["Al", 0.7685, 0.0572, 0.3404], ["Al", 0.8727, 0.8073, 0.7125], ["Al", 0.0329, 0.9956, 0.3811], ["Al", 0.7477, 0.558, 0.6533], ["O", 0.279, 0.3816, 0.5713], ["O", 0.5522, 0.3854, 0.5279], ["O", 0.0359, 0.4303, 0.6078], ["Al", 0.1522, 0.9219, 0.8246], ["Al", 0.6309, 0.4777, 0.7896], ["O", 0.3664, 0.4193, 0.4584], ["Al", 0.538, 0.6367, 0.6806], ["Al", 0.3251, 0.4795, 0.7657], ["O", 0.6694, 0.6501, 0.8252], ["O", 0.1225, 0.6836, 0.3625], ["O", 0.3331, 0.9893, 0.8425], ["Al", 0.4405, 0.4638, 0.5306], ["Al", 0.6057, 0.2942, 0.5793], ["O", 0.7782, 0.5875, 0.4665], ["O", 0.1552, 0.9081, 0.6525], ["Hf", 0.1452, 0.8929, 0.5011], ["Al", 0.2197, 0.0066, 0.266], ["O", 0.5742, 0.4275, 0.3083], ["Al", 0.0399, 0.3385, 0.8429], ["O", 0.5972, 0.1651, 0.5314], ["O", 0.3462, 0.6666, 0.4192], ["O", 0.0004, 0.1712, 0.8601], ["O", 0.8936, 0.2305, 0.303], ["O", 0.5186, 0.7732, 0.8858], ["Al", 0.0986, 0.3412, 0.5564], ["O", 0.2342, 0.1967, 0.6817], ["Al", 0.4016, 0.5409, 0.3975], ["O", 0.795, 0.617, 0.2447], ["Al", 0.1245, 0.5082, 0.6736], ["Hf", 0.9364, 0.658, 0.3974], ["O", 0.0969, 0.1747, 0.4023], ["Al", 0.9394, 0.4889, 0.7921], ["O", 0.4148, 0.3836, 0.7676], ["Al", 0.2845, 0.2559, 0.4167], ["O", 0.0437, 0.556, 0.7285], ["O", 0.6168, 0.2125, 0.2914], ["Al", 0.1585, 0.5797, 0.4355], ["O", 0.6407, 0.9886, 0.277], ["O", 0.7042, 0.6757, 0.7], ["Al", 0.6647, 0.6119, 0.3097], ["Al", 0.7293, 0.8056, 0.393], ["O", 0.8348, 0.5644, 0.8022], ["O", 0.5731, 0.9892, 0.4627], ["Al", 0.6959, 0.1774, 0.4621], ["O", 0.3419, 0.949, 0.2523], ["Al", 0.743, 0.7021, 0.5145], ["O", 0.4943, 0.4843, 0.64], ["O", 0.0552, 0.6491, 0.4673], ["O", 0.3749, 0.7237, 0.2907], ["O", 0.8197, 0.7161, 0.3523], ["O", 0.0594, 0.4171, 0.3935], ["Al", 0.3152, 0.365, 0.6459], ["Al", 0.6491, 0.3325, 0.3439], ["Al", 0.5879, 0.8137, 0.5647], ["O", 0.7964, 0.6951, 0.5876], ["O", 0.1697, 0.9849, 0.3423], ["O", 0.9746, 0.1522, 0.7334], ["Al", 0.3307, 0.0328, 0.6349], ["O", 0.2407, 0.4451, 0.6919], ["O", 0.894, 0.3103, 0.7947], ["O", 0.0163, 0.8096, 0.8704], ["O", 0.0293, 0.1844, 0.6051], ["Al", 0.8105, 0.1521, 0.7537], ["Al", 0.1172, 0.7485, 0.696], ["O", 0.4238, 0.1379, 0.7454], ["O", 0.2533, 0.095, 0.4554], ["O", 0.9129, 0.868, 0.7829], ["O", 0.4665, 0.6455, 0.7485], ["Al", 0.9837, 0.8285, 0.6093], ["O", 0.5802, 0.3337, 0.837], ["O", 0.6264, 0.2771, 0.4194], ["O", 0.2226, 0.6879, 0.654], ["O", 0.8389, 0.4601, 0.3509], ["Al", 0.6806, 0.4059, 0.474], ["O", 0.6097, 0.873, 0.3698], ["H", 0.7772, 0.5288, 0.2271], ["H", 0.8874, 0.2228, 0.2608], ["H", 0.7634, 0.6619, 0.2162], ["H", 0.9835, 0.7747, 0.25], ["H", 0.6484, 0.3432, 0.8656], ["H", 0.0932, 0.5762, 0.881], ["H", 0.5245, 0.6985, 0.9056], ["H", 0.3959, 0.0792, 0.8601]]}, "definitions": "The barrier for holes is the channel's valence edge less the insulator's, and that for electrons is the insulator's conduction edge less the channel's. By our own rule, the glass's valence edge passes over one filled level for every 20 anions, which in oxides usually puts it 0.2 to 0.7 eV under the highest, and with nitrogen can put it further. Its conduction edge passes over up to as many empty levels that are spread over fewer than ten atoms.", "run_times": ["r²SCAN and HSE06 on the channel in our DFT code, 2 runs (3 to 12 atoms): 22 to 28 s each on 16 vCPUs (AMD EPYC, Intel Xeon).", "melt, quench and vibrations of the glass with PET-MAD, 6 runs (120 atoms): 1,011 to 3,952 s each on 4 vCPUs (AMD EPYC, Intel Xeon).", "r²SCAN relaxation of the glass in our DFT code, 6 runs (120 atoms): 106 to 282 s each on 16 vCPUs (AMD EPYC, Intel Xeon).", "levels of the glass in our DFT code, once with HSE06 and twice with dielectric-dependent PBE0, 6 runs (120 atoms): 231 to 403 s each on 16 vCPUs (AMD EPYC, Intel Xeon).", "melt and quench of the film with PET-MAD, 16 runs (142 atoms): 1,057 to 2,315 s each on 4 vCPUs (AMD EPYC, Intel Xeon).", "relaxation of the sheet on the film with PET-MAD and D3, 16 runs (178 atoms): 296 to 749 s each on 4 vCPUs (AMD EPYC, Intel Xeon).", "r²SCAN+rVV10 relaxation of the stack in our DFT code, 16 runs (178 atoms): 71 to 181 s each on 16 vCPUs (AMD EPYC, Intel Xeon)."]}